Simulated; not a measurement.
{"subject": "Diffusion of one W adatom on Ir(111) with a quarter monolayer of O", "series": ["Adatoms on Ir(111) with a quarter monolayer of O, in which the adatom changes", "W adatoms on Ir(111), with a quarter monolayer of an adsorbate, in which the adsorbate changes"], "substrate": "The cell has Ir₆₄O₄ and one adatom, in 10.84 × 10.84 Å at 60°, and is 23.4 Å high. It was cut from the fcc crystal (a = 3.834 Å in r²SCAN+rVV10), with close-packed rows along x, and its lowest 32 atoms are held. The added element's arrangement is a chosen model, p(2×2) and begun in the fcc hollows, and wasn't compared with others, such as mixed, clustered or misfitted ones. The clean slab was relaxed in each semilocal method, also from one random shake, which found nothing lower by over 0.02 eV. No other reconstruction was tried, whatever the real face does.", "method": {"r²SCAN+rVV10": "Plane-wave PAW in the DFT code, with a cutoff of 570 eV (the middle of a smooth one), 3 × 3 k-points centred on Γ, Gaussian smearing of 0.15 eV extrapolated to zero, and a dipole correction. Sites and saddles were run without spin, unless a test of each found a lower magnetic state. Each site and saddle is converged to 0.03 eV/Å on DFT's own forces, and each saddle's DFT curvature along its path is negative or nearly zero, unless a doubt says otherwise. Forces had an SCF tolerance of 1e-6 eV an atom, which is looser than the default. Each energy had the default, and the program's search for lower electronic states.", "PBEsol": "Converged in the same way at its own lattice constant (-0.1%), with a cutoff of 510 eV. Its points began at r²SCAN+rVV10's, and it had no search of its own for other sites or paths.", "RPBE": "Converged in the same way at its own lattice constant (+1.4%), with a cutoff of 510 eV. Its points began at r²SCAN+rVV10's, and it had no search of its own for other sites or paths.", "search": "The learned potential PET-MAD-S v1.6.0 and then PET-OMAD-S v1.0.0, corrected to this case's 9 r²SCAN+rVV10 points, proposed the structures. From 10 unlike places it found 1 site and traced 1 path between sites. Exchange with the surface's atoms isn't covered. Every energy here is DFT's, but which sites a saddle joins, and the stability of each point in other directions, rest on that corrected potential.", "left_out": "The energies have no zero-point or thermal part, and no spin–orbit coupling. The cell is neutral, and the surface has no defects but those named."}, "known_errors": ["No measurement on a strained, capped, alloyed or partly covered metal was compared. Against 87 measured barriers on flat faces, mostly of metals, r²SCAN+rVV10's median error is 26% (0.08 eV), more often too high than too low, which misses our mark of 20%. Between cases that share an adatom or a substrate and differ by over 0.1 eV, it has the right order in 169 of 186 pairs, with a mean error of 47% of the mean difference. The measurements have errors too, and those of different laboratories sometimes differ severalfold. On the 67 that all three have, the median errors are 25% in r²SCAN+rVV10, 26% in PBEsol and 19% in RPBE.", "Against 26 measured adsorption energies of metal atoms, nearly all on metals, r²SCAN+rVV10's median error is 26% (0.53 eV; always guessing the measured median gives 15%), and it binds too strongly in 21. That misses our mark of 10%.", "A harder search from other starts, begun on another potential, was made for 24 random cases of this sort. It changed none of 31 barriers by over 0.03 eV, and 2 more had a value in only one of the searches. Rearranged structures are only met by chance, and it met one over 0.1 eV below the usual search's lowest in 1 of those cases. In one its lowest site was 1.6 eV (20%) higher.", "In 15 random cases on flat metals, two more layers with a finer k-mesh and more vacuum changed barriers by a mean of 0.01 eV (2% of their mean size) and at most 0.03 eV, and adsorption energies by a mean of 0.04 eV (1% or less of their mean size) and at most 0.14 eV. In 1 case the larger cell gave no barrier. In one more the two cells' lowest sites were unlike structures, 2.8 eV apart.", "In 11 random cases on flat metals, a wider cell changed barriers by a mean of 0.01 eV (3% of their mean size) and at most 0.07 eV, and adsorption energies by a mean of 0.04 eV (1% of their mean size) and at most 0.11 eV. In one more the two cells' lowest sites were unlike structures, 1.1 eV apart."], "meanings": "An adsorption energy is from the clean slab and the free atom, and is negative where the atom binds. A barrier for hopping is the highest saddle on the lowest route that was found from the adatom's lowest site to a copy of it, less that site's energy. A structure counts as rearranged, and not as a site, if an atom of the slab has left its place, or if the adatom lies over 2 Å below where it would touch the slab from above (by covalent radii). The capping O isn't counted in that height, so a site may lie between the caps or under them. At a site the O may have moved to the next hollow, but not off the slab.", "doubts": ["Some of these results are doubtful; see the notes after them."], "energies_eV": {"adsorption energy": {"r²SCAN+rVV10": -4.845, "PBEsol": -5.732, "RPBE": -4.514}, "adsorption energy in the rearranged structure": {"r²SCAN+rVV10": -10.056}}, "not_found": ["r²SCAN+rVV10 has no barrier for hopping in the easiest direction, as the paths that were tried lead down into a rearranged structure."], "agreement_between_methods": ["The adsorption energy spans 1.218 eV among these 3 methods, or 24% of their mean size.", "They agree on the sign of each energy that more than one of them gives."], "sites_and_saddles_in_r²SCAN+rVV10": {"lowest site": {"place": "an hcp hollow (above an atom of the second layer)", "nearest_neighbours_A": "3 Ir at 2.33", "height_over_the_clean_slab's_outermost_atom_A": 0.52, "most_displaced_atom_of_the_slab": "O, by 0.24 Å", "adatom's_Bader_charge_e": 0.92, "adatom's_Hirshfeld_moment_muB": 0.0, "change_in_the_work_function_eV": -1.16, "atoms_around_the_adatom_A": "W 0.00 0.00 0.00; Ir 1.45 0.84 -1.62; Ir -1.45 0.84 -1.62; Ir 0.00 -1.68 -1.62; O 0.00 -3.34 -0.39; O -2.89 1.67 -0.39; O 2.89 1.67 -0.39; Ir 0.00 3.16 -1.77; Ir 2.74 -1.58 -1.77; Ir -2.74 -1.58 -1.77; Ir 0.00 0.00 -3.83"}, "rearranged structure": {"energy_over_the_lowest_site_eV": -5.211, "nearest_neighbours_A": "1 O at 1.71, 1 O at 1.80, 1 Ir at 2.46, 1 Ir at 2.49", "height_over_the_clean_slab's_outermost_atom_A": 0.82, "most_displaced_atom_of_the_slab": "O, by 2.81 Å, with its neighbours 1 W at 1.71 Å", "adatom's_Bader_charge_e": 2.11, "adatom's_Hirshfeld_moment_muB": 0.0, "change_in_the_work_function_eV": 0.54, "atoms_around_the_adatom_A": "W 0.00 0.00 0.00; O 0.81 0.51 1.42; O -1.56 -0.89 0.12; Ir -0.38 1.38 -2.00; Ir 1.05 -1.05 -2.00; Ir -1.77 -1.02 -2.01; Ir 2.37 1.37 -2.07; Ir -0.36 -3.36 -2.02; Ir -3.10 1.38 -2.09"}}, "clean_surface": {"work_function_eV": {"r²SCAN+rVV10": 5.73, "PBEsol": 5.71, "RPBE": 5.51}, "top_layer's_d_band_centre_from_the_Fermi_level_eV": {"r²SCAN+rVV10": {"Ir": -2.46}}}, "free_atom": {"moment_muB": {"r²SCAN+rVV10": 6.0, "PBEsol": 6.0, "RPBE": 6.0}, "note": "Each is that method's lowest state, while the real atom has 4 unpaired electrons (by ASE's table)."}, "notes_on_the_results": {"doubts": ["The search met a structure in which the atom has gone beneath the surface, or displaced or reacted with its atoms, and which is 5.21 eV lower in r²SCAN+rVV10. So any barriers are those of a metastable adatom, and the barrier to that structure, which wasn't calculated, may be lower."]}, "run_times": ["r²SCAN+rVV10 relaxation of a bulk metal in the DFT code (1 atoms): 12 s on 8 vCPUs (AMD EPYC).", "r²SCAN+rVV10 relaxation of a clean slab (68 atoms): 649 s on 16 vCPUs (AMD EPYC).", "search for sites and paths on the learned potential PET-MAD-S v1.6.0 (69 atoms): 337 s on 8 vCPUs (AMD EPYC).", "r²SCAN+rVV10 single points that steer the search in the DFT code, 2 runs (69 atoms): 123 to 1,056 s each on 16 vCPUs (Intel Xeon).", "search for sites and paths on the learned potential PET-MAD-S v1.6.0, corrected to the DFT points so far, 2 runs (69 atoms): 632 to 702 s each on 8 vCPUs (AMD EPYC, Intel Xeon).", "r²SCAN+rVV10 points that settle a minimum, and its search for lower states, in the DFT code, 2 runs (69 atoms): 1,150 to 3,359 s each on 16 vCPUs (AMD EPYC, Intel Xeon).", "search for sites and paths on the learned potential PET-OMAD-S v1.0.0, corrected to the DFT points so far (69 atoms): 132 s on 8 vCPUs (AMD EPYC).", "r²SCAN+rVV10 single point of a clean slab, with the search for lower states, in the DFT code (68 atoms): 1,748 s on 16 vCPUs (Intel Xeon).", "r²SCAN+rVV10 states of a free atom in the DFT code (1 atoms): 43 s on 8 vCPUs (AMD EPYC).", "PBEsol relaxation of a bulk metal in the DFT code (1 atoms): 8 s on 8 vCPUs (AMD EPYC).", "PBEsol relaxation of a clean slab, 2 runs (68 atoms): 68 to 329 s each on 16 vCPUs (AMD EPYC, Intel Xeon).", "PBEsol single point of a clean slab, with the search for lower states, in the DFT code (68 atoms): 764 s on 16 vCPUs (Intel Xeon).", "PBEsol states of a free atom in the DFT code (1 atoms): 14 s on 8 vCPUs (AMD EPYC).", "PBEsol points that settle a minimum, and its search for lower states, in the DFT code (69 atoms): 374 s on 16 vCPUs (Intel Xeon).", "RPBE relaxation of a bulk metal in the DFT code (1 atoms): 9 s on 8 vCPUs (AMD EPYC).", "RPBE relaxation of a clean slab, 2 runs (68 atoms): 43 to 528 s each on 16 vCPUs (Intel Xeon, Intel Xeon 6975P-C).", "RPBE single point of a clean slab, with the search for lower states, in the DFT code (68 atoms): 287 s on 16 vCPUs (AMD EPYC).", "RPBE states of a free atom in the DFT code (1 atoms): 16 s on 8 vCPUs (AMD EPYC).", "RPBE points that settle a minimum, and its search for lower states, in the DFT code (69 atoms): 422 s on 16 vCPUs (AMD EPYC)."]}